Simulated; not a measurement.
{"formula": "Rb4Au2SbP", "space_group": "Amm2", "property": "orbital make-up of the electronic states", "method": {"name": "r²SCAN+rVV10, with Löwdin's projections of the states", "program": "our DFT code", "known_error": "In our tests on 61 crystals, our DFT code and VASP agreed within 0.05 eV on a centre and 1 point on a share nine times in ten, but another choice of orbitals often changes a share by 10 to 60% of itself, and typically moves a centre by 0.1 eV, or by 0.3 for an early metal's d and 0.7 for a metal's p."}, "notes": ["Our DFT code projects the states on free atoms' orbitals, made orthogonal by Löwdin's method, and our own script averages over energy, so counts and shares are approximate.", "A shell's centre is the mean energy of the middle 80% of its filled states, over all its element's atoms, and its marks are the means around their 10% and 90% points. Its count includes its share of the bonds, so a formally empty shell has one too.", "Energies are from the valence-band top, and states are counted down to −12 eV, or −17 for Rb 4p, Sb 5s, Sb 5p and P 3p. A shell may have gaps between its marks, so its centre is a mean and needn't be a level. Weight in a distant band can pull a mark far out, and the centre too.", "The shares of the highest filled and the lowest empty state are means over any states that are degenerate with them. Those within 0.3 eV can differ, since a flatter band nearby can outweigh that state.", "These states are calculated without spin–orbit coupling, which would split Au 5d, Rb 4p and Sb 5p.", "The remaining notes are on the crystal's structure and ground state.", "The gap in r²SCAN+rVV10 is typically 20 to 30% too narrow, by our tests."], "caution": "Some of these results are doubtful; see the notes after them.", "values": {"filled_shells": {"Rb 4p": {"electrons_per_atom": 6.0, "centre_eV": -12.29, "lower_mark_eV": -12.6, "upper_mark_eV": -12.0}, "Au 5d": {"electrons_per_atom": 9.7, "centre_eV": -3.92, "lower_mark_eV": -4.9, "upper_mark_eV": -2.9}, "Sb 5s": {"electrons_per_atom": 1.7, "centre_eV": -8.54, "lower_mark_eV": -9.2, "upper_mark_eV": -5.2}, "Sb 5p": {"electrons_per_atom": 4.4, "centre_eV": -1.48, "lower_mark_eV": -4.1, "upper_mark_eV": -0.3}, "P 3p": {"electrons_per_atom": 4.4, "centre_eV": -1.77, "lower_mark_eV": -4.9, "upper_mark_eV": -0.3}}, "shares_within_0.3_eV_of_the_valence_band_top_percent": {"Sb 5p": 37, "P 3p": 36, "Au 5d": 13, "the rest": 15}, "shares_within_0.3_eV_of_the_conduction_band_bottom_percent": {"P 3p": 6, "Sb 5p": 2, "Au 5d": 1, "Sb 5s": 1, "the rest": 90}, "shares_of_the_highest_filled_state_percent": {"Sb 5p": 37, "P 3p": 37, "Au 5d": 13, "the rest": 13}, "shares_of_the_lowest_empty_state_percent": {"P 3p": 4, "Au 5d": 1, "the rest": 95}}, "structure": {"cell": {"a": 6.64, "b": 10.563, "c": 7.681}, "sites": [["Rb", "4d", 0, 0.1638, 0], ["Rb", "4e", 0.5, 0.1742, 0.3189], ["Au", "4c", 0.2724, 0, 0.6826], ["Sb", "2a", 0, 0, 0.4281], ["P", "2b", 0.5, 0, 0.923]], "relaxed_in": "r²SCAN+rVV10", "starting_structure": "a calculated one from the Open Quantum Materials Database"}, "ground_state": {"method": "r²SCAN+rVV10", "program": "our DFT code", "energy_above_hull_meV_per_atom": 4, "magnetic_order": "none"}, "notes_on_the_results": {"notes": ["The highest energy at which Rb 4p holds most of the states is −11.94 eV, and the next band begins 1.60 eV above that.", "The rest of the states lies in shells that aren't named, such as most elements' outer s, or in no orbital, as between the atoms. At the conduction-band bottom it is so large that the named shells are a poor description. Most metals' empty p shells aren't projected on, so their neighbours' counts and shares take in part of that weight."]}, "run_times": {"this_property": ["Our DFT code, r²SCAN+rVV10 single point with density of states (8 atoms, 4×4×4 k-mesh, 9×9×9 k-mesh for the density of states): 46 s on 16 vCPUs (Intel Xeon)."]}}